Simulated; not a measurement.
{"material": "amorphous SiO₂ on monolayer MoTe₂", "family": "amorphous insulators on monolayer channels", "design": {"channel": "MoTe2", "host": "Si", "guest": null, "share": 0.2, "nitrogen": 0}, "what": "one periodic stack of amorphous SiO₂ and monolayer MoTe₂, with two interfaces", "formula": "Mo12H8O110Si53Te24", "method": "A stack is periodic, with one perfect trigonal prismatic sheet of 12 formula units between the two faces of a film of the insulator. The film was melted and quenched alone by the learned potential PET-MAD, with every mass set to 25 u, and four hydrogens on each face, which extra anions balance (two H₂O in an oxide). Restraints kept it within 21 Å, the anions apart, and each hydrogen on an anion near its face. That potential, with D3's dispersion, laid the sheet on the film and set the stack's height. Then r²SCAN+rVV10 relaxed its atoms for up to about eight steps at Γ, and r²SCAN at one other k-point lined up the sheet and the film's middle by the potentials at their atoms. The insulator's edges are medians over 6 cells of the glass alone, which PET-MAD quenched and r²SCAN relaxed. They are from PBE0 with 1/ε∞ of exact exchange, in one snapshot of PET-MAD's zero-point and 300 K vibrations. The sheet is cut from the 2H crystal, as r²SCAN+rVV10 relaxes that. Its edges are the free sheet's in HSE06, each moved as spin–orbit coupling moves r²SCAN's. The code is our DFT code, but for the crystal, the spin–orbit shifts and the glass's ε∞, which are VASP's.", "check_against_measurements": {"summary": "This method failed its check, against 20 barriers for holes by photoemission on MoS₂ and WS₂ of one or more layers. A change of insulator was 1.31 eV off (root mean square), where 0.5 was allowed and predicting no change gives 1.28. The values were 1.0 eV off, and the worst, one each of TiO₂ and ZnO, 2.5 eV. Three changes of channel on silica were 0.95 eV off, against 0.57. Six conduction edges by internal photoemission were from 0.4 eV too low to 1.4 eV too high. These figures are from before hydrogen was tethered to the anions in the melt. The channel's gap, which the barrier for electrons subtracts, is unchecked, as are the density, the permittivity and the bonds.", "properties": {}}, "caveats": ["The barriers rest on the dipoles of the film's faces, which the potential and the assumed amount of hydrogen set, and the standard errors leave that out. The potential feels no long-range field, and nothing keeps a film unpolarised. So a stack's barriers are for the film's middle, between faces whose own can differ by 2 eV. An insulator that is grown on a sheet may meet it quite differently, and its screening of the sheet's gap isn't included.", "A stack has a gap if r²SCAN gives it over 0.3 eV at its one k-point. The others are averaged in, and the mean is unsound if they are the majority.", "By our own rule, a cell is partly crystallised if its cations' strongest Bragg peak is over half a perfect crystal's. Glassy ones have 0.15 to 0.4 of it, and some lie between.", "The hybrid's gaps of these glasses can miss those of real films by about 2 eV either way. Silica's is 9.9 eV against a measured 8.9 (Afanas'ev and Stesmans, 2000).", "The quick quench leaves defects in some films, such as molecules of water, or silicon with under four anions."], "against_photoemission": "In this design's estimate for four sheets, against channels of more than one layer, the insulator's conduction edge over the channel's valence edge is 0.44 eV below one group's measured value.", "this_stack": {"electron_barrier_ev": 2.404, "hole_barrier_ev": 6.052, "r2scan_gap_at_one_k_point_ev": 1.52}, "mean_of_all_stacks": {"electron_barrier_ev": 2.482, "hole_barrier_ev": 5.974, "percent_with_a_gap": 100.0}, "partly_crystallised": false, "strongest_bragg_peak_of_the_cations": 0.193, "closest_pair_across_without_hydrogen": {"atoms": "Te–O", "angstrom": 3.1}, "hydrogens_on_no_anion": 0, "oxygens_with_two_or_more_hydrogens": 0, "silicons_with_under_four_anions": 1, "quench_ps": 13.8, "structure_from_learned_potential": {"lattice_angstrom": [[12.271, 0.0, 0.0], [-6.135, 10.627, 0.0], [0.0, 0.0, 29.839]], "sites_fractional": [["Mo", 0.1729, 0.659, 0.0609], ["Te", 0.8386, 0.3235, 0.0014], ["Te", 0.8411, 0.3253, 0.1218], ["Mo", 0.3393, 0.9903, 0.0613], ["Te", 0.0054, 0.6576, 0.0008], ["Te", 0.007, 0.6576, 0.1217], ["Mo", 0.1729, 0.1576, 0.061], ["Te", 0.8396, 0.8247, 0.002], ["Te", 0.839, 0.825, 0.1211], ["Mo", 0.3426, 0.4914, 0.0601], ["Te", 0.006, 0.1571, 0.0004], ["Te", 0.0067, 0.1587, 0.1212], ["Mo", 0.5058, 0.8244, 0.0611], ["Te", 0.1734, 0.4915, 0.0015], ["Te", 0.1756, 0.4905, 0.1192], ["Mo", 0.5066, 0.3246, 0.0611], ["Te", 0.1726, 0.99, 0.0012], ["Te", 0.1731, 0.9911, 0.1216], ["Mo", 0.6725, 0.6575, 0.0614], ["Te", 0.3397, 0.3227, 0.0002], ["Te", 0.3399, 0.3248, 0.1209], ["Mo", 0.8395, 0.9924, 0.0613], ["Te", 0.5083, 0.6592, 0.0003], ["Te", 0.5054, 0.6574, 0.1213], ["Mo", 0.6734, 0.1581, 0.0618], ["Te", 0.3397, 0.8248, 0.0006], ["Te", 0.3389, 0.8235, 0.1216], ["Mo", 0.8404, 0.4914, 0.0614], ["Te", 0.5065, 0.1572, 0.0014], ["Te", 0.5058, 0.1577, 0.1214], ["Mo", 0.0066, 0.824, 0.0616], ["Te", 0.6739, 0.4913, 0.001], ["Te", 0.6733, 0.491, 0.1215], ["Mo", 0.0054, 0.3235, 0.0609], ["Te", 0.673, 0.9918, 0.001], ["Te", 0.6721, 0.991, 0.1217], ["O", 0.5983, 0.3523, 0.4611], ["Si", 0.509, 0.6372, 0.7624], ["O", 0.3614, 0.0274, 0.72], ["O", 0.3403, 0.2943, 0.3149], ["O", 0.9512, 0.0493, 0.5246], ["O", 0.1589, 0.8632, 0.252], ["Si", 0.0167, 0.8418, 0.7901], ["O", 0.0946, 0.4231, 0.8902], ["Si", 0.7107, 0.2263, 0.7579], ["O", 0.1743, 0.0923, 0.4867], ["O", 0.492, 0.4447, 0.5931], ["O", 0.4741, 0.778, 0.3809], ["Si", 0.4276, 0.6275, 0.6741], ["O", 0.6548, 0.2187, 0.2221], ["Si", 0.0111, 0.5023, 0.2523], ["O", 0.1105, 0.6484, 0.8834], ["O", 0.1538, 0.8832, 0.674], ["O", 0.4226, 0.207, 0.5152], ["Si", 0.3802, 0.9456, 0.4279], ["Si", 0.8032, 0.9836, 0.5386], ["O", 0.7357, 0.6517, 0.6913], ["Si", 0.8376, 0.9883, 0.4081], ["O", 0.2529, 0.5958, 0.5807], ["O", 0.7643, 0.5064, 0.7379], ["O", 0.9863, 0.3425, 0.6466], ["O", 0.0692, 0.7742, 0.8241], ["O", 0.0188, 0.6801, 0.3854], ["Si", 0.4498, 0.0044, 0.7547], ["Si", 0.2477, 0.4475, 0.735], ["Si", 0.2075, 0.1704, 0.3266], ["Si", 0.2137, 0.9868, 0.7128], ["O", 0.4738, 0.8843, 0.8443], ["O", 0.107, 0.4738, 0.5147], ["O", 0.6451, 0.4268, 0.5432], ["O", 0.4885, 0.7157, 0.802], ["O", 0.9361, 0.4527, 0.352], ["O", 0.6158, 0.4145, 0.6623], ["O", 0.6981, 0.9781, 0.4117], ["O", 0.9085, 0.0525, 0.8769], ["O", 0.8887, 0.2792, 0.5073], ["O", 0.8259, 0.8564, 0.6588], ["O", 0.1551, 0.8529, 0.591], ["O", 0.6197, 0.6914, 0.3656], ["Si", 0.0063, 0.7558, 0.258], ["Si", 0.672, 0.7082, 0.4168], ["Si", 0.2353, 0.237, 0.6788], ["Si", 0.6588, 0.446, 0.3272], ["O", 0.3743, 0.2828, 0.6598], ["O", 0.634, 0.6241, 0.7695], ["O", 0.1597, 0.2611, 0.6393], ["O", 0.2244, 0.3113, 0.7212], ["Si", 0.6812, 0.157, 0.85], ["O", 0.0377, 0.9719, 0.6168], ["O", 0.6127, 0.6205, 0.527], ["O", 0.7367, 0.1777, 0.3019], ["O", 0.3763, 0.4876, 0.2631], ["Si", 0.022, 0.4971, 0.8741], ["O", 0.0637, 0.3361, 0.3593], ["O", 0.8155, 0.4801, 0.4183], ["O", 0.1332, 0.925, 0.7576], ["O", 0.4786, 0.727, 0.5391], ["Si", 0.3906, 0.7216, 0.5811], ["O", 0.8032, 0.842, 0.4133], ["O", 0.8875, 0.7405, 0.7656], ["O", 0.0033, 0.8192, 0.3068], ["O", 0.2492, 0.814, 0.419], ["Si", 0.4884, 0.6785, 0.3501], ["O", 0.8993, 0.0771, 0.3631], ["O", 0.6708, 0.347, 0.2953], ["Si", 0.6211, 0.5342, 0.5661], ["Si", 0.7276, 0.4189, 0.6925], ["O", 0.8966, 0.4636, 0.9031], ["O", 0.0993, 0.2642, 0.4873], ["O", 0.5476, 0.0985, 0.8776], ["O", 0.8081, 0.216, 0.8831], ["O", 0.188, 0.0977, 0.6973], ["O", 0.5702, 0.7061, 0.4532], ["Si", 0.9699, 0.9627, 0.8706], ["O", 0.4478, 0.7127, 0.6298], ["O", 0.9845, 0.6163, 0.2633], ["O", 0.8635, 0.2848, 0.7562], ["Si", 0.9094, 0.4022, 0.6212], ["O", 0.2588, 0.7158, 0.8154], ["O", 0.1201, 0.4229, 0.7603], ["O", 0.1565, 0.7037, 0.5314], ["O", 0.6756, 0.2843, 0.7159], ["O", 0.8033, 0.9134, 0.5837], ["O", 0.3504, 0.0536, 0.4445], ["Si", 0.181, 0.7608, 0.8476], ["Si", 0.5462, 0.9135, 0.4081], ["O", 0.1763, 0.6017, 0.3679], ["Si", 0.8948, 0.548, 0.3736], ["Si", 0.2431, 0.8419, 0.5541], ["O", 0.1011, 0.4897, 0.2903], ["O", 0.4816, 0.9919, 0.3853], ["Si", 0.5886, 0.7303, 0.5078], ["O", 0.3346, 0.6615, 0.2192], ["O", 0.6843, 0.25, 0.8106], ["O", 0.2157, 0.8295, 0.3354], ["O", 0.6882, 0.5907, 0.4304], ["O", 0.4135, 0.039, 0.8039], ["Si", 0.4094, 0.7871, 0.8029], ["Si", 0.7689, 0.2176, 0.5414], ["O", 0.0408, 0.2812, 0.5705], ["O", 0.6015, 0.08, 0.7487], ["Si", 0.8021, 0.7168, 0.6453], ["Si", 0.0346, 0.323, 0.5193], ["Si", 0.3035, 0.0817, 0.4926], ["Si", 0.904, 0.9693, 0.624], ["Si", 0.1674, 0.7303, 0.3773], ["O", 0.4721, 0.9035, 0.456], ["Si", 0.419, 0.444, 0.3095], ["O", 0.9794, 0.2376, 0.8191], ["O", 0.1069, 0.0353, 0.8951], ["O", 0.3659, 0.8407, 0.5755], ["O", 0.7197, 0.6339, 0.6028], ["Si", 0.8675, 0.1415, 0.8516], ["Si", 0.3887, 0.6237, 0.2582], ["Si", 0.9894, 0.3527, 0.788], ["O", 0.4737, 0.5259, 0.6686], ["O", 0.4146, 0.8581, 0.7563], ["O", 0.0081, 0.5175, 0.5891], ["Si", 0.7357, 0.2804, 0.268], ["O", 0.9568, 0.0611, 0.4415], ["O", 0.2211, 0.0482, 0.3171], ["O", 0.3943, 0.5242, 0.3486], ["O", 0.6475, 0.2201, 0.521], ["Si", 0.1596, 0.9006, 0.3058], ["O", 0.9857, 0.9359, 0.8186], ["Si", 0.7563, 0.6343, 0.7433], ["Si", 0.0294, 0.2501, 0.6234], ["O", 0.9102, 0.7529, 0.2203], ["O", 0.566, 0.4873, 0.3032], ["O", 0.0882, 0.1752, 0.3022], ["O", 0.8438, 0.4478, 0.6585], ["O", 0.2815, 0.8992, 0.8718], ["O", 0.7286, 0.0642, 0.8268], ["O", 0.4769, 0.7163, 0.2973], ["Si", 0.4912, 0.4169, 0.6462], ["O", 0.5158, 0.7102, 0.7158], ["O", 0.2818, 0.5458, 0.6928], ["O", 0.8004, 0.5618, 0.3381], ["O", 0.9394, 0.7319, 0.6363], ["Si", 0.5765, 0.3002, 0.5119], ["Si", 0.0732, 0.4678, 0.344], ["O", 0.2787, 0.9583, 0.5209], ["Si", 0.0715, 0.8618, 0.6295], ["O", 0.1548, 0.1791, 0.3767], ["O", 0.5972, 0.3904, 0.3761], ["O", 0.8033, 0.2931, 0.589], ["O", 0.8759, 0.3762, 0.2492], ["O", 0.3762, 0.5044, 0.7648], ["O", 0.9882, 0.4575, 0.8215], ["O", 0.9246, 0.106, 0.6358], ["Si", 0.1267, 0.5716, 0.5544], ["O", 0.7103, 0.8712, 0.5059], ["O", 0.0865, 0.5289, 0.2058], ["Si", 0.0523, 0.1144, 0.484], ["Si", 0.0399, 0.1937, 0.3525], ["O", 0.8717, 0.8303, 0.8949], ["Si", 0.4257, 0.9836, 0.8519], ["Si", 0.6721, 0.4525, 0.4229], ["O", 0.7455, 0.0755, 0.5474], ["H", 0.1793, 0.5795, 0.2092], ["H", 0.5652, 0.1695, 0.226], ["H", 0.9019, 0.8267, 0.2189], ["H", 0.7665, 0.1236, 0.2911], ["H", 0.1379, 0.4483, 0.9185], ["H", 0.8876, 0.7617, 0.8913], ["H", 0.8423, 0.373, 0.9039], ["H", 0.1641, 0.0049, 0.889]]}, "structure_after_r2scan": {"lattice_angstrom": [[12.271, 0.0, 0.0], [-6.135, 10.627, 0.0], [0.0, 0.0, 29.839]], "sites_fractional": [["Mo", 0.2023, 0.6736, 0.0612], ["Te", 0.868, 0.3371, 0.0017], ["Te", 0.8691, 0.3373, 0.1219], ["Mo", 0.3712, 0.0048, 0.0613], ["Te", 0.035, 0.6711, 0.0006], ["Te", 0.0366, 0.6723, 0.1221], ["Mo", 0.2016, 0.1724, 0.0608], ["Te", 0.8689, 0.838, 0.0016], ["Te", 0.8692, 0.8396, 0.1207], ["Mo", 0.3736, 0.5047, 0.0604], ["Te", 0.0354, 0.1714, 1.0], ["Te", 0.036, 0.1715, 0.1219], ["Mo", 0.5342, 0.8357, 0.0614], ["Te", 0.2031, 0.5049, 0.0021], ["Te", 0.2052, 0.5036, 0.1193], ["Mo", 0.5344, 0.3359, 0.0612], ["Te", 0.2035, 0.0042, 0.0016], ["Te", 0.2029, 0.0052, 0.121], ["Mo", 0.7011, 0.6715, 0.0615], ["Te", 0.3696, 0.3367, 0.0001], ["Te", 0.3689, 0.3375, 0.1213], ["Mo", 0.8705, 0.0068, 0.0611], ["Te", 0.5376, 0.6723, 0.0002], ["Te", 0.5352, 0.6703, 0.122], ["Mo", 0.7009, 0.1716, 0.0617], ["Te", 0.3694, 0.838, 0.0007], ["Te", 0.3689, 0.8379, 0.122], ["Mo", 0.8709, 0.5055, 0.0617], ["Te", 0.536, 0.1711, 0.0006], ["Te", 0.5346, 0.1709, 0.1219], ["Mo", 0.0355, 0.8366, 0.0613], ["Te", 0.7029, 0.5046, 0.0016], ["Te", 0.7018, 0.5039, 0.1214], ["Mo", 0.034, 0.3348, 0.0611], ["Te", 0.7015, 0.0047, 0.0013], ["Te", 0.7017, 0.0043, 0.1213], ["O", 0.5926, 0.3522, 0.4623], ["Si", 0.4993, 0.6327, 0.7631], ["O", 0.3529, 0.0254, 0.7188], ["O", 0.3361, 0.2938, 0.3153], ["O", 0.9482, 0.0508, 0.5258], ["O", 0.1532, 0.8623, 0.253], ["Si", 0.0091, 0.842, 0.7886], ["O", 0.0684, 0.4159, 0.8933], ["Si", 0.701, 0.2264, 0.757], ["O", 0.1714, 0.0897, 0.4885], ["O", 0.4882, 0.4486, 0.593], ["O", 0.4723, 0.7764, 0.3801], ["Si", 0.4191, 0.623, 0.6746], ["O", 0.6533, 0.1909, 0.2302], ["Si", 0.0075, 0.4979, 0.2538], ["O", 0.0975, 0.6446, 0.8806], ["O", 0.1589, 0.8873, 0.6689], ["O", 0.42, 0.2063, 0.5169], ["Si", 0.376, 0.9403, 0.4291], ["Si", 0.7989, 0.9833, 0.5386], ["O", 0.7183, 0.6568, 0.6921], ["Si", 0.8342, 0.9844, 0.4089], ["O", 0.2502, 0.5902, 0.5779], ["O", 0.7674, 0.5157, 0.734], ["O", 0.9901, 0.3458, 0.6448], ["O", 0.0642, 0.7702, 0.8186], ["O", 0.0146, 0.6774, 0.3861], ["Si", 0.4413, 0.0023, 0.7536], ["Si", 0.2383, 0.4435, 0.7347], ["Si", 0.2037, 0.1703, 0.3273], ["Si", 0.2066, 0.985, 0.7099], ["O", 0.4661, 0.8845, 0.8431], ["O", 0.1037, 0.4716, 0.5113], ["O", 0.6423, 0.4286, 0.5444], ["O", 0.4832, 0.7154, 0.8019], ["O", 0.9319, 0.4485, 0.3547], ["O", 0.6182, 0.4221, 0.6599], ["O", 0.6945, 0.9746, 0.4125], ["O", 0.8872, 0.0402, 0.8731], ["O", 0.8855, 0.2758, 0.5057], ["O", 0.8243, 0.8619, 0.6592], ["O", 0.1279, 0.8249, 0.588], ["O", 0.6179, 0.6895, 0.3658], ["Si", 0.0026, 0.7496, 0.2599], ["Si", 0.6674, 0.7059, 0.4172], ["Si", 0.2353, 0.2378, 0.677], ["Si", 0.6541, 0.4402, 0.328], ["O", 0.3752, 0.2802, 0.659], ["O", 0.6208, 0.6137, 0.7699], ["O", 0.1647, 0.2663, 0.6366], ["O", 0.2236, 0.3113, 0.7193], ["Si", 0.6695, 0.1573, 0.8487], ["O", 0.0296, 0.9628, 0.6134], ["O", 0.6086, 0.6215, 0.5269], ["O", 0.7612, 0.1911, 0.3092], ["O", 0.377, 0.4882, 0.2625], ["Si", 0.0041, 0.4933, 0.8733], ["O", 0.0615, 0.3346, 0.3632], ["O", 0.8106, 0.4799, 0.4197], ["O", 0.1166, 0.9192, 0.752], ["O", 0.4779, 0.7317, 0.5397], ["Si", 0.3854, 0.7186, 0.5813], ["O", 0.7998, 0.8384, 0.4137], ["O", 0.8744, 0.7436, 0.7658], ["O", 0.9985, 0.8167, 0.3081], ["O", 0.2449, 0.8102, 0.4196], ["Si", 0.4877, 0.6774, 0.3491], ["O", 0.8975, 0.0751, 0.3649], ["O", 0.6639, 0.3364, 0.2985], ["Si", 0.6184, 0.5374, 0.5665], ["Si", 0.7273, 0.4216, 0.6906], ["O", 0.8757, 0.4685, 0.8979], ["O", 0.0961, 0.2611, 0.4856], ["O", 0.5353, 0.0984, 0.8758], ["O", 0.7965, 0.2131, 0.8812], ["O", 0.1815, 0.0962, 0.6939], ["O", 0.5656, 0.7067, 0.4533], ["Si", 0.9473, 0.9488, 0.8696], ["O", 0.4405, 0.7077, 0.63], ["O", 0.9942, 0.6171, 0.2701], ["O", 0.8532, 0.2824, 0.7549], ["Si", 0.9107, 0.4029, 0.6196], ["O", 0.2523, 0.712, 0.8141], ["O", 0.1075, 0.4125, 0.7584], ["O", 0.1596, 0.7016, 0.5275], ["O", 0.6684, 0.2887, 0.7154], ["O", 0.7958, 0.9134, 0.584], ["O", 0.3467, 0.0469, 0.4479], ["Si", 0.1717, 0.7565, 0.8453], ["Si", 0.5423, 0.9093, 0.4086], ["O", 0.1728, 0.6008, 0.367], ["Si", 0.8906, 0.545, 0.3746], ["Si", 0.234, 0.8347, 0.5546], ["O", 0.0913, 0.4741, 0.2916], ["O", 0.4782, 0.9894, 0.3869], ["Si", 0.5853, 0.7317, 0.5077], ["O", 0.3295, 0.6634, 0.2211], ["O", 0.6726, 0.2508, 0.8091], ["O", 0.2123, 0.8315, 0.3366], ["O", 0.6808, 0.5878, 0.4319], ["O", 0.4033, 0.0352, 0.8023], ["Si", 0.4028, 0.7859, 0.8023], ["Si", 0.767, 0.2175, 0.5405], ["O", 0.0422, 0.2845, 0.5685], ["O", 0.5922, 0.0812, 0.7463], ["Si", 0.7934, 0.7191, 0.6472], ["Si", 0.0321, 0.3213, 0.5171], ["Si", 0.3009, 0.0797, 0.4951], ["Si", 0.9015, 0.9694, 0.6228], ["Si", 0.1631, 0.7284, 0.3771], ["O", 0.4671, 0.8961, 0.4566], ["Si", 0.4169, 0.4433, 0.3088], ["O", 0.9662, 0.2312, 0.8179], ["O", 0.0705, 0.0114, 0.9017], ["O", 0.3551, 0.8347, 0.5781], ["O", 0.7163, 0.6393, 0.6029], ["Si", 0.8517, 0.1353, 0.8499], ["Si", 0.3911, 0.6249, 0.257], ["Si", 0.9784, 0.3473, 0.7874], ["O", 0.4622, 0.5189, 0.6693], ["O", 0.4091, 0.8567, 0.7552], ["O", 0.007, 0.5168, 0.5862], ["Si", 0.7361, 0.2743, 0.2724], ["O", 0.9525, 0.0538, 0.443], ["O", 0.2159, 0.0475, 0.3179], ["O", 0.3923, 0.5236, 0.3482], ["O", 0.6464, 0.2228, 0.5211], ["Si", 0.1538, 0.8997, 0.3063], ["O", 0.989, 0.9402, 0.8185], ["Si", 0.7468, 0.6352, 0.743], ["Si", 0.0332, 0.2537, 0.6214], ["O", 0.8995, 0.7287, 0.2229], ["O", 0.5634, 0.4832, 0.3034], ["O", 0.0843, 0.1764, 0.3038], ["O", 0.8425, 0.4454, 0.6568], ["O", 0.2704, 0.8944, 0.8697], ["O", 0.714, 0.064, 0.8238], ["O", 0.4818, 0.7156, 0.2964], ["Si", 0.4885, 0.4171, 0.6457], ["O", 0.5073, 0.7053, 0.7161], ["O", 0.2731, 0.5432, 0.6927], ["O", 0.7955, 0.5566, 0.3389], ["O", 0.9296, 0.7283, 0.642], ["Si", 0.5737, 0.3018, 0.513], ["Si", 0.0683, 0.4635, 0.3452], ["O", 0.2749, 0.96, 0.5258], ["Si", 0.0612, 0.8525, 0.6284], ["O", 0.1525, 0.1778, 0.3779], ["O", 0.5917, 0.3882, 0.3772], ["O", 0.8045, 0.2923, 0.5879], ["O", 0.8672, 0.3797, 0.2507], ["O", 0.3641, 0.5025, 0.7658], ["O", 0.9796, 0.4536, 0.8202], ["O", 0.9294, 0.1093, 0.6334], ["Si", 0.1254, 0.569, 0.5513], ["O", 0.7092, 0.8711, 0.5053], ["O", 0.0792, 0.5229, 0.2069], ["Si", 0.0491, 0.1112, 0.4848], ["Si", 0.0373, 0.1933, 0.3544], ["O", 0.8361, 0.8105, 0.8847], ["Si", 0.4148, 0.9813, 0.8508], ["Si", 0.6669, 0.451, 0.4236], ["O", 0.7398, 0.0741, 0.5463], ["H", 0.1719, 0.5748, 0.2088], ["H", 0.5643, 0.1358, 0.2333], ["H", 0.9007, 0.7983, 0.2073], ["H", 0.7598, 0.1168, 0.2984], ["H", 0.1149, 0.4444, 0.9211], ["H", 0.8563, 0.7508, 0.8973], ["H", 0.8244, 0.3818, 0.9068], ["H", 0.1336, 0.9874, 0.8984]]}, "definitions": "The barrier for holes is the channel's valence edge less the insulator's, and that for electrons is the insulator's conduction edge less the channel's. By our own rule, the glass's valence edge passes over one filled level for every 20 anions, which in oxides usually puts it 0.2 to 0.7 eV under the highest, and with nitrogen can put it further. Its conduction edge passes over up to as many empty levels that are spread over fewer than ten atoms.", "run_times": ["r²SCAN and HSE06 on the channel in our DFT code, 2 runs (3 to 12 atoms): 17 to 235 s each on 16 vCPUs (AMD EPYC, Intel Xeon).", "melt, quench and vibrations of the glass with PET-MAD, 6 runs (117 atoms): 2,438 to 2,602 s each on 4 vCPUs (AMD EPYC).", "r²SCAN relaxation of the glass in our DFT code, 6 runs (117 atoms): 114 to 294 s each on 16 vCPUs (AMD EPYC, Intel Xeon).", "levels of the glass in our DFT code, once with HSE06 and twice with dielectric-dependent PBE0, 6 runs (117 atoms): 205 to 374 s each on 16 vCPUs (AMD EPYC, Intel Xeon).", "melt and quench of the film with PET-MAD, 16 runs (171 atoms): 975 to 2,880 s each on 4 vCPUs (AMD EPYC, Intel Xeon).", "relaxation of the sheet on the film with PET-MAD and D3, 16 runs (207 atoms): 153 to 1,150 s each on 4 vCPUs (AMD EPYC, Intel Xeon).", "r²SCAN+rVV10 relaxation of the stack in our DFT code, 16 runs (207 atoms): 90 to 247 s each on 16 vCPUs (AMD EPYC, Intel Xeon)."]}